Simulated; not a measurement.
{"material": "amorphous Be₀.₈Al₀.₂O₁.₁ on InGaAs₂", "family": "amorphous insulators on silicon, germanium and other cubic channels", "design": {"channel": "InGaAs2", "host": "Be", "guest": "Al", "share": 0.2, "nitrogen": 0}, "what": "one cell of amorphous Be₀.₈Al₀.₂O₁.₁", "formula": "Al14Be56O77", "method": "Quenched from the melt with the learned potential PET-MAD, which also gave the vibrations, and relaxed with its cell in r²SCAN (our DFT code). The gap with vibrations is from one snapshot, so its difference from the gap at rest is noisy. A gap is at Γ. It passes over one filled level for every 20 anions, and up to as many empty ones that are spread over fewer than ten atoms. The optical permittivity is from r²SCAN in VASP.", "check_against_measurements": {"summary": "This method failed its check, against internal photoemission from one group on 12 channels and photoemission from seven groups on silicon. Between channels, a change in the insulator's conduction edge over the channel's valence edge was 0.68 eV off (root mean square), where 0.5 was allowed and predicting no change gives 0.70. A change of insulator was 0.69 eV off for electrons, against 0.64, and 0.87 for holes, against 0.92. Without silica, both were about twice as far off as predicting no change. Against internal photoemission, the conduction edges of insulators other than silica lay 0.5 eV too low on silicon, on average, and 0.5 eV too high on germanium. Barriers for holes were 0.7 eV too high on average, and Al₂O₃'s and HfO₂'s on silicon 0.9 to 2.3 eV too high. Nine of the alloy channels weren't compared, SiGe among them. The channel's gap, which the barrier for electrons subtracts, is unchecked, as are the density, the permittivity and the bonds.", "properties": {}}, "caveats": ["By our own rule, a cell is partly crystallised if its cations' strongest Bragg peak is over half a perfect crystal's. Glassy ones have 0.15 to 0.4 of it, and some lie between.", "The hybrid's gaps of these glasses can miss those of real films by about 2 eV either way. Silica's is 9.9 eV against a measured 8.9 (Afanas'ev and Stesmans, 2000)."], "quench_ps": 14.4, "partly_crystallised": false, "density_g_cm3": 2.424, "optical_permittivity_zz": 2.581, "gap_ev": {"r2scan": 5.129, "hse06": 6.263, "dielectric_dependent_pbe0": 8.369, "dielectric_dependent_pbe0_with_vibrations": 7.999}, "cations": {"Al": {"anions_around": 4.214, "median_bond_angstrom": 1.778}, "Be": {"anions_around": 3.339, "median_bond_angstrom": 1.577}}, "largest_force_left_ev_angstrom": 0.043, "structure_from_learned_potential": {"lattice_angstrom": [[11.319, 0.0, 0.0], [0.0, 11.319, 0.0], [0.0, 0.0, 11.319]], "sites_fractional": [["O", 0.5179, 0.3858, 0.6065], ["Be", 0.4183, 0.3325, 0.5283], ["Al", 0.9122, 0.685, 0.336], ["Be", 0.9717, 0.5776, 0.8703], ["Al", 0.1619, 0.8635, 0.7354], ["Al", 0.5831, 0.7026, 0.6154], ["O", 0.5701, 0.7548, 0.1164], ["O", 0.3638, 0.1875, 0.9963], ["Be", 0.9687, 0.4233, 0.0495], ["O", 0.8358, 0.5569, 0.3006], ["O", 0.1568, 0.2523, 0.9152], ["O", 0.2063, 0.4082, 0.7488], ["Al", 0.4053, 0.1468, 0.8465], ["Be", 0.7269, 0.5182, 0.9897], ["O", 0.512, 0.1645, 0.2018], ["Be", 0.6599, 0.1216, 0.1998], ["O", 0.4261, 0.5856, 0.1176], ["O", 0.2776, 0.1166, 0.238], ["O", 0.4414, 0.9569, 0.1198], ["O", 0.298, 0.3899, 0.5144], ["Al", 0.6227, 0.3219, 0.514], ["O", 0.9395, 0.1833, 0.2572], ["O", 0.7994, 0.7926, 0.0705], ["Be", 0.2935, 0.6081, 0.2221], ["Be", 0.9908, 0.1891, 0.6521], ["Be", 0.5546, 0.6209, 0.186], ["Be", 0.6904, 0.909, 0.7565], ["O", 0.9817, 0.5, 0.7591], ["Be", 0.9831, 0.7555, 0.5773], ["Be", 0.8336, 0.2315, 0.3279], ["O", 0.8558, 0.5095, 0.0569], ["Be", 0.2076, 0.4304, 0.6066], ["O", 0.4362, 0.011, 0.3592], ["O", 0.674, 0.6413, 0.9352], ["O", 0.0475, 0.4065, 0.1698], ["O", 0.4329, 0.984, 0.5959], ["Be", 0.8119, 0.4623, 0.4107], ["Be", 0.5549, 0.8927, 0.17], ["O", 0.5393, 0.6071, 0.3216], ["O", 0.3463, 0.5929, 0.7167], ["O", 0.7673, 0.1974, 0.8144], ["Al", 0.1958, 0.032, 0.1361], ["Be", 0.4113, 0.0637, 0.236], ["O", 0.6228, 0.789, 0.7427], ["Be", 0.3669, 0.9414, 0.7094], ["Be", 0.085, 0.6927, 0.1288], ["Be", 0.805, 0.642, 0.5718], ["O", 0.4953, 0.2572, 0.4388], ["O", 0.8894, 0.3479, 0.3769], ["Be", 0.1244, 0.0624, 0.7577], ["O", 0.0871, 0.8338, 0.6048], ["O", 0.2267, 0.9484, 0.004], ["O", 0.6284, 0.027, 0.7285], ["Be", 0.6961, 0.1181, 0.46], ["Al", 0.7963, 0.8887, 0.196], ["Be", 0.6352, 0.6661, 0.8105], ["O", 0.2333, 0.0035, 0.7038], ["Be", 0.194, 0.5262, 0.0021], ["Al", 0.3787, 0.9225, 0.9799], ["Be", 0.2325, 0.1678, 0.3668], ["O", 0.9149, 0.6985, 0.8827], ["O", 0.1574, 0.2864, 0.3563], ["O", 0.25, 0.4919, 0.2931], ["O", 0.327, 0.7308, 0.2838], ["O", 0.5489, 0.2024, 0.8806], ["Be", 0.6862, 0.776, 0.3965], ["O", 0.999, 0.6804, 0.4641], ["O", 0.7994, 0.7968, 0.324], ["Be", 0.9177, 0.9881, 0.757], ["Be", 0.1338, 0.8545, 0.9592], ["Be", 0.9139, 0.7681, 0.9982], ["Be", 0.0357, 0.8623, 0.1901], ["Be", 0.6482, 0.1373, 0.8046], ["Al", 0.312, 0.6965, 0.8357], ["Be", 0.3811, 0.4757, 0.0349], ["O", 0.6928, 0.401, 0.9241], ["O", 0.8209, 0.8989, 0.7944], ["O", 0.318, 0.8046, 0.707], ["Be", 0.9714, 0.0864, 0.175], ["Be", 0.3485, 0.0018, 0.4727], ["Be", 0.794, 0.5306, 0.1759], ["Be", 0.5484, 0.9552, 0.3996], ["Be", 0.0473, 0.2175, 0.994], ["O", 0.3038, 0.5536, 0.9224], ["Be", 0.2037, 0.2657, 0.7776], ["Be", 0.5632, 0.013, 0.6075], ["O", 0.1697, 0.7664, 0.86], ["O", 0.1186, 0.1839, 0.6933], ["O", 0.6573, 0.5311, 0.1368], ["Al", 0.9515, 0.4439, 0.6171], ["O", 0.265, 0.885, 0.4418], ["O", 0.8429, 0.5182, 0.5396], ["O", 0.3259, 0.2071, 0.7312], ["O", 0.8792, 0.7222, 0.6537], ["O", 0.9325, 0.9581, 0.1915], ["O", 0.9051, 0.0861, 0.6658], ["Be", 0.2532, 0.1301, 0.6275], ["O", 0.4969, 0.3768, 0.0341], ["O", 0.2226, 0.6704, 0.5259], ["Be", 0.5559, 0.3755, 0.902], ["O", 0.5279, 0.3865, 0.2583], ["Be", 0.5225, 0.4717, 0.7079], ["Be", 0.5662, 0.4274, 0.1395], ["O", 0.9292, 0.2914, 0.9937], ["Be", 0.684, 0.7315, 0.0349], ["O", 0.6844, 0.2009, 0.0719], ["Be", 0.3361, 0.483, 0.8007], ["O", 0.2607, 0.4028, 0.0677], ["O", 0.091, 0.4753, 0.5477], ["O", 0.0674, 0.5002, 0.9477], ["Be", 0.1915, 0.8038, 0.5169], ["O", 0.6054, 0.5794, 0.709], ["O", 0.452, 0.7041, 0.5354], ["O", 0.0412, 0.8021, 0.0464], ["O", 0.5649, 0.8281, 0.3516], ["O", 0.0168, 0.7295, 0.2368], ["Al", 0.0183, 0.3146, 0.2917], ["Be", 0.2369, 0.3973, 0.39], ["O", 0.1849, 0.6045, 0.1199], ["Al", 0.4505, 0.7209, 0.3808], ["O", 0.698, 0.7074, 0.5122], ["O", 0.6676, 0.9748, 0.1873], ["Be", 0.4537, 0.7033, 0.0516], ["O", 0.4125, 0.9913, 0.8449], ["Al", 0.7771, 0.2701, 0.9535], ["O", 0.6758, 0.431, 0.4217], ["O", 0.0721, 0.1163, 0.0863], ["O", 0.9162, 0.298, 0.6423], ["O", 0.7155, 0.1649, 0.3292], ["Al", 0.5198, 0.2155, 0.0478], ["O", 0.637, 0.002, 0.4906], ["Be", 0.5116, 0.262, 0.3041], ["O", 0.7143, 0.2089, 0.564], ["O", 0.1612, 0.9083, 0.2263], ["Be", 0.8118, 0.1991, 0.6734], ["Be", 0.2603, 0.279, 0.0039], ["Be", 0.2514, 0.8466, 0.3122], ["Be", 0.3338, 0.6832, 0.6116], ["Be", 0.0917, 0.4469, 0.8198], ["Be", 0.1103, 0.6023, 0.5009], ["O", 0.2672, 0.1201, 0.4899], ["O", 0.4621, 0.4259, 0.8197], ["O", 0.0473, 0.9643, 0.8104], ["Be", 0.1781, 0.4562, 0.1787], ["Be", 0.5803, 0.4797, 0.3428], ["O", 0.4012, 0.7693, 0.9486], ["Be", 0.8681, 0.7713, 0.7784]]}, "structure_after_r2scan": {"lattice_angstrom": [[11.375, 0.133, -0.2], [0.133, 11.402, 0.075], [-0.2, 0.075, 11.173]], "sites_fractional": [["O", 0.5264, 0.3886, 0.6032], ["Be", 0.4236, 0.3347, 0.5287], ["Al", 0.9137, 0.6845, 0.3251], ["Be", 0.9725, 0.5753, 0.8697], ["Al", 0.1667, 0.8628, 0.7276], ["Al", 0.5866, 0.7043, 0.6129], ["O", 0.5753, 0.7529, 0.118], ["O", 0.3655, 0.1897, 0.9971], ["Be", 0.9687, 0.4223, 0.049], ["O", 0.8431, 0.5537, 0.3012], ["O", 0.1551, 0.259, 0.9192], ["O", 0.2082, 0.406, 0.753], ["Al", 0.4067, 0.1392, 0.8517], ["Be", 0.7258, 0.5156, 0.9942], ["O", 0.5126, 0.1661, 0.2036], ["Be", 0.6616, 0.1204, 0.2052], ["O", 0.4521, 0.5736, 0.1045], ["O", 0.2753, 0.117, 0.2335], ["O", 0.4365, 0.9516, 0.1282], ["O", 0.3002, 0.3898, 0.5215], ["Al", 0.6262, 0.3187, 0.5116], ["O", 0.9433, 0.181, 0.2617], ["O", 0.7953, 0.8022, 0.0603], ["Be", 0.2572, 0.6167, 0.2389], ["Be", 0.9895, 0.192, 0.659], ["Be", 0.57, 0.6225, 0.1867], ["Be", 0.6991, 0.9067, 0.7594], ["O", 0.9866, 0.4991, 0.7588], ["Be", 0.9846, 0.7601, 0.5686], ["Be", 0.8377, 0.2266, 0.3332], ["O", 0.8563, 0.5068, 0.058], ["Be", 0.21, 0.4315, 0.6116], ["O", 0.4343, 0.0142, 0.3625], ["O", 0.67, 0.6392, 0.9402], ["O", 0.0493, 0.3986, 0.1699], ["O", 0.4349, 0.9807, 0.5994], ["Be", 0.8143, 0.4603, 0.4104], ["Be", 0.5529, 0.8882, 0.184], ["O", 0.5465, 0.6098, 0.3223], ["O", 0.3373, 0.5931, 0.7162], ["O", 0.7649, 0.1962, 0.8193], ["Al", 0.1928, 0.0312, 0.1317], ["Be", 0.4107, 0.0639, 0.2344], ["O", 0.6357, 0.7874, 0.741], ["Be", 0.3692, 0.9382, 0.7119], ["Be", 0.0826, 0.7067, 0.1137], ["Be", 0.8088, 0.6451, 0.5657], ["O", 0.4957, 0.2584, 0.4379], ["O", 0.8926, 0.344, 0.381], ["Be", 0.1275, 0.0614, 0.7582], ["O", 0.086, 0.8394, 0.5962], ["O", 0.2246, 0.9515, 0.9993], ["O", 0.6325, 0.0224, 0.7332], ["Be", 0.6991, 0.1117, 0.4657], ["Al", 0.7932, 0.8922, 0.1904], ["Be", 0.6393, 0.6653, 0.8111], ["O", 0.2326, 0.0024, 0.7004], ["Be", 0.1925, 0.531, 0.0101], ["Al", 0.3749, 0.9163, 0.9849], ["Be", 0.2359, 0.1677, 0.3633], ["O", 0.9101, 0.6931, 0.8811], ["O", 0.1627, 0.2888, 0.3534], ["O", 0.2333, 0.4965, 0.301], ["O", 0.3205, 0.7289, 0.286], ["O", 0.5502, 0.186, 0.8864], ["Be", 0.6845, 0.7737, 0.3878], ["O", 0.9997, 0.6823, 0.4576], ["O", 0.7957, 0.7928, 0.3156], ["Be", 0.9236, 0.9876, 0.7646], ["Be", 0.121, 0.8725, 0.9401], ["Be", 0.9071, 0.778, 0.9872], ["Be", 0.0295, 0.8681, 0.1809], ["Be", 0.6496, 0.1316, 0.8102], ["Al", 0.3072, 0.6942, 0.8369], ["Be", 0.3793, 0.4757, 0.0327], ["O", 0.6904, 0.4021, 0.9248], ["O", 0.8314, 0.8971, 0.798], ["O", 0.3192, 0.8038, 0.7055], ["Be", 0.9686, 0.0875, 0.1738], ["Be", 0.3486, 0.0016, 0.474], ["Be", 0.7975, 0.5213, 0.1779], ["Be", 0.5468, 0.9556, 0.4011], ["Be", 0.0452, 0.2203, 0.993], ["O", 0.3005, 0.5487, 0.9244], ["Be", 0.2054, 0.2642, 0.7804], ["Be", 0.5645, 0.0087, 0.611], ["O", 0.1677, 0.7681, 0.8554], ["O", 0.1186, 0.1847, 0.6965], ["O", 0.6627, 0.5229, 0.1435], ["Al", 0.9542, 0.4429, 0.6167], ["O", 0.2639, 0.888, 0.4401], ["O", 0.8438, 0.5202, 0.5388], ["O", 0.3248, 0.203, 0.7345], ["O", 0.8841, 0.7268, 0.6456], ["O", 0.926, 0.9623, 0.189], ["O", 0.9092, 0.0889, 0.6764], ["Be", 0.2538, 0.1294, 0.6277], ["O", 0.4949, 0.3742, 0.0308], ["O", 0.2206, 0.6732, 0.5212], ["Be", 0.5552, 0.3887, 0.9066], ["O", 0.5131, 0.3934, 0.2581], ["Be", 0.5265, 0.4728, 0.7055], ["Be", 0.544, 0.4469, 0.1377], ["O", 0.928, 0.2944, 0.9911], ["Be", 0.684, 0.7345, 0.0334], ["O", 0.6888, 0.2013, 0.0784], ["Be", 0.3345, 0.4824, 0.7999], ["O", 0.2635, 0.4026, 0.0785], ["O", 0.0926, 0.4756, 0.5466], ["O", 0.0678, 0.4998, 0.953], ["Be", 0.1897, 0.8065, 0.5105], ["O", 0.6036, 0.5816, 0.7098], ["O", 0.4519, 0.7054, 0.5335], ["O", 0.0336, 0.8178, 0.0332], ["O", 0.5602, 0.8309, 0.342], ["O", 0.0106, 0.733, 0.2226], ["Al", 0.0173, 0.3115, 0.2948], ["Be", 0.2312, 0.3995, 0.3995], ["O", 0.1864, 0.6226, 0.1144], ["Al", 0.4515, 0.7194, 0.3764], ["O", 0.6965, 0.7085, 0.5081], ["O", 0.6629, 0.9756, 0.1897], ["Be", 0.4648, 0.695, 0.0462], ["O", 0.4117, 0.9847, 0.8494], ["Al", 0.7747, 0.2701, 0.9587], ["O", 0.6801, 0.4238, 0.416], ["O", 0.0653, 0.1144, 0.0826], ["O", 0.9137, 0.3003, 0.6472], ["O", 0.7229, 0.1585, 0.3357], ["Al", 0.5241, 0.2164, 0.0482], ["O", 0.6374, 0.9973, 0.4943], ["Be", 0.5049, 0.2672, 0.3008], ["O", 0.7146, 0.2035, 0.569], ["O", 0.156, 0.9091, 0.2218], ["Be", 0.8114, 0.1997, 0.6811], ["Be", 0.2622, 0.2799, 0.009], ["Be", 0.2488, 0.8496, 0.3099], ["Be", 0.3337, 0.6842, 0.6094], ["Be", 0.0951, 0.4429, 0.8265], ["Be", 0.1104, 0.6032, 0.4983], ["O", 0.2671, 0.12, 0.49], ["O", 0.4629, 0.4281, 0.8145], ["O", 0.056, 0.9625, 0.8175], ["Be", 0.1816, 0.4293, 0.189], ["Be", 0.58, 0.4782, 0.3404], ["O", 0.3984, 0.7647, 0.9502], ["Be", 0.8717, 0.769, 0.7723]]}, "run_times": ["r²SCAN and HSE06 on the channel's crystal in our DFT code (8 atoms): 279 s on 16 vCPUs (AMD EPYC).", "melt, quench and vibrations of the glass with PET-MAD, 6 runs (147 atoms): 2,526 to 6,368 s each on 4 vCPUs (AMD EPYC).", "r²SCAN relaxation of the glass in our DFT code, 6 runs (147 atoms): 114 to 233 s each on 16 vCPUs (AMD EPYC).", "levels of the glass in our DFT code, once with HSE06 and twice with dielectric-dependent PBE0, 6 runs (147 atoms): 139 to 283 s each on 16 vCPUs (AMD EPYC, Intel Xeon).", "melt and quench of the insulator on the channel with PET-MAD, 10 runs (289 atoms): 816 to 2,009 s each on 16 vCPUs (AMD EPYC, Intel Xeon).", "r²SCAN relaxation of the stack in our DFT code, 10 runs (289 atoms): 295 to 456 s each on 16 vCPUs (Intel Xeon)."]}